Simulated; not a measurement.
{"formula": "SnVBr4", "space_group": "P2/m", "property": "Bader charges", "method": {"name": "r²SCAN+U+rVV10 (U = 1 eV on V), with Bader's analysis of the density", "program": "our DFT code", "known_error": "In our tests on over 100 crystals, our DFT code's and VASP's mean charges of an element differed by 0.01 e in the median, and by about 0.3 e at most, in perchlorates, where our DFT code's match a calculation with all the electrons."}, "notes": ["A Bader charge is not an oxidation state: in a salt it's usually smaller, and in an alloy it also counts how the atoms share the space.", "Our own script averages the atoms' charges, and gives any maximum of the density on a bond between two like atoms of a non-metal or metalloid to those atoms.", "The values leave out spin–orbit coupling.", "The remaining notes are on the crystal's structure and ground state.", "In our tests on five chlorides and bromides, the gap in r²SCAN with a U was up to 1.5 eV too narrow.", "r²SCAN+U+rVV10 can choose the wrong magnetic order, or give one to a crystal that really has none."], "caution": "The crystal's structure or ground state is in some doubt; see the notes after the results.", "values": {"mean_charges_e": {"Sn": 1.17, "V": 1.35, "Br": -0.63}, "mean_basin_volumes_Å3": {"Sn": 23.4, "V": 12.7, "Br": 35.3}}, "structure": {"cell": {"a": 6.217, "b": 3.975, "c": 7.21, "beta": 91.92}, "sites": [["Sn", "1a", 0, 0, 0], ["V", "1f", 0, 0.5, 0.5], ["Br", "2m", 0.2377, 0, 0.3632], ["Br", "2n", 0.2632, 0.5, 0.8022]], "relaxed_in": "r²SCAN+U+rVV10 (U = 1 eV on V)", "starting_structure": "a calculated one from the Open Quantum Materials Database"}, "ground_state": {"method": "r²SCAN+U+rVV10", "program": "our DFT code", "energy_above_hull_meV_per_atom": 53, "magnetic_order": "ferromagnetic", "kind_of_order_is_decided_in_this_method": false}, "notes_on_the_results": {"notes": ["The remaining notes are on the crystal's structure and ground state.", "The magnetic order is undecided, since the lowest states are too close to rank with confidence.", "The gap depends on the order: in r²SCAN+U+rVV10 and on the same k-points, another state, with opposed spins and no net moment, has a gap that is 0.18 eV wider."]}, "run_times": {"this_property": ["Our DFT code, r²SCAN+U+rVV10 single point with Bader charges (6 atoms, 224 k-points, spin-polarised): 21 s on 16 vCPUs (Intel Xeon)."]}}